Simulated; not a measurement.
{"property": "capture of carriers at a defect's level", "host": "β-Ga₂O₃", "formula": "Ga2O3", "space_group": "C2/m", "defect": "Zn on a site of Ga", "symbol": "Zn_Ga", "level": "(0/-1)", "lies_on": "site 1 of Ga's 2 kinds (4 O at a mean 1.84 Å in the crystal)", "series": ["Capture at the levels of Zn_Ga in β-Ga₂O₃", "Capture at the (0/-1) level of Zn_Ga in β-Ga₂O₃, alone and with a neighbouring defect", "Capture at the (0/-1) level of defects on a site of Ga in β-Ga₂O₃", "Capture at the (0/-1) level of Zn on a cation's site, in several hosts"], "method": "Every value is calculated by DFT, and not measured, in our plane-wave PAW DFT code. Each is under its method's name: the screened hybrid HSE06; DD-r²SCAN, which is r²SCAN with a share of 1/ε∞ = 0.265 of unscreened exact exchange; the middle-range hybrid HISS; or plain r²SCAN, whose gap is too narrow. The cell has 170 sites, on r²SCAN's lattice, with one mean-value k-point and smooth cutoffs centred on 510 eV (HSE06 and HISS) and 540 eV (DD-r²SCAN and r²SCAN). Each charge's start came from a search of many sites, shapes and spins in r²SCAN and HSE06, on an earlier build. HSE06 relaxed those starts. To find two states that a downhill path joins, one charge's structure is then given the other charge and relaxed. Each method relaxed both states at those spins, and followed each along the line through the minima, with closed shells kept unpolarised. Lower electronic states were searched for at both minima's structures, and not at the other points. The points take a looser SCF tolerance than the default, which moved a test's energy by under 0.2 meV. Where the carrier leaves its orbital on the defect, the difference of the two curves is extended as a straight line. Levels have Kumagai and Oba's correction (Phys. Rev. B 89, 195205), and count from that method's own band edges. The ions beyond the cell are added, as a second vibration that a point charge displaces, to the relaxation energies, Huang–Rhys factors, light, barriers and cross-sections. Cross-sections follow Alkauskas, Yan and Van de Walle (Phys. Rev. B 90, 075202), on each method's anharmonic curves. All take HSE06's electron–phonon coupling with the bands within 26 meV of the edge, uncorrected for the cell's charge, and a point charge's Sommerfeld factor at HSE06's harmonic mean mass. That analysis is by our own code. There is no spin–orbit coupling, dispersion term, vibrational entropy or narrowing of the gap by vibrations.", "lab_check": {"result": "This kind missed most of the marks that were set before it was compared with measurements. Only its levels passed. The figures are HSE06's, mostly for Si, Ge and GaN, and no gate oxide or silicon nitride was checked.", "levels": "Passed in HSE06 and DD-r²SCAN, and missed in the other two. 55 of 57 were found, and missed by 0.13 eV on average (10% of the gap), and by up to 0.67. DD-r²SCAN's missed by 0.13, HISS's by 0.18 and r²SCAN's by 0.28. Differences within a host missed by 0.14 eV, which is 90% of their mean size, though those over 0.2 eV had the right sign in 93% of pairs. The only three in oxides (Ga₂O₃ and ZnO) were all about 0.4 eV too shallow (34 to 71% of their depth). HSE06's gaps of GaN and AlN are 8% too narrow, and the other hybrids' 5 to 16% too wide. Oxides' gaps may be further off.", "relaxation_energies": "Missed. 20 were too large by 0.17 eV on average (53% of the measured mean), as an offset and not a factor, and the other hybrids' were larger still. In GaN about 0.07 eV of that comes from how the measured ones are defined. Changes within a host were good to 28%, and those over 0.1 eV had the right sign in 96% of pairs. Ten phonon energies were 37% too low, largely as they leave out the ions beyond the cell.", "light": "Missed. All 16 energies were too low, by 0.45 eV on average (17%; DD-r²SCAN's missed by 12% and HISS's by 11%) and by up to 1.3 in ZnO, though changes over 0.2 eV within a host all had the right sign. Ten widths in GaN were within 11% on average, but their order was unreliable.", "cross_sections": "Missed badly. 30 of 44 got a value. The 16 that release under three times their relaxation energy were off by a median factor of 10, and by up to 10⁵. The other 14 were off by a median factor of about 6,000, and by up to 10¹⁰ or more, nearly all too low, as were all 7 at attractive centres.", "barriers": "Missed. The cross-sections' own had a value for only 11, which missed by 0.02 eV on average, or as much as their size. Of the 16 classical barriers on the curves, 8 were under 0.1 eV, and the rest were 0.12 to 2.3 eV. So a high barrier or a small cross-section here doesn't show that the real capture is slow."}, "known_error": "A random sample, of 69 levels of 25 defects, was repeated in HSE06 in a cell about twice as large, at one k-point. In gaps over 2 eV the levels moved by 0.3% of the gap on average, the relaxation energies by 1.5% of their mean and the barriers by 5% of theirs. In narrower gaps those were 1.3%, 7% and 27%, the last mostly in a few cases. Cross-sections typically moved under twofold, but at worst by over 10⁵ (in Ge). By the later, fuller set of those repeats, about one in nine distances between the minima, and one in seven Huang–Rhys factors, moved by 10% or more. Searching 26 crossings in all coordinates changed their barriers by about 20% of their mean, and lowered 5 by over 0.1 eV. In a small cell, VASP's HSE06 repeated 172 sums of the two relaxation energies to 0.3% of their mean in the wider gaps, and to 0.5% in the narrower. In one more it ended in another electronic state, and was 55% higher. A barrier that rests on an extended curve is rough. Searching 61 defects again, with three times the random moves, found a lower state at 7 of their 183 stable charges (4%).", "definitions": "Q is the mass-weighted distance along the straight line from the higher charge's minimum (x = 0) to the lower's (x = 1). A charge's relaxation energy is its energy at the other's structure above its own minimum. Its phonon energy is from the cell's curvature along Q about that minimum, and its Huang–Rhys factor counts the phonons in its relaxation. A barrier on the curves is the least classical energy at which the two states meet, with the carrier at its band's edge. Tunnelling or a crossing off the line can make a real activation energy far lower, and a repulsive centre's field adds to it. Marcus's is (released − λ)²/4λ, for the mean relaxation energy λ, where the two are within twofold. A capture is inverted if it releases more than the final charge's relaxation energy. Light's energies are vertical ones, between the level and that band's edge. They're given where they lie in the gap and both charges keep the carrier on the defect, and don't show that it glows. A width is at half height, for a Gaussian. It takes one vibration along the line for all those in the cell, and so is narrower than they would give wherever soft and stiff ones both take part. A cross-section is for direct capture by many phonons alone, into one final structure, and is the coefficient over √(3kT/m), with the density-of-states mass. It leaves out capture through excited or hydrogen-like states, other vibrations, Auger capture and light, so a real one can be far larger. The carrier is taken to be in its band, though many oxides trap holes by themselves. A host's atom between the sites, with an empty site beside it, has sometimes just swung aside by about 1 Å, with its bonds whole. A small v is a vacancy.", "notes_with_values_in_HSE06_unless_they_name_another_method": ["In this host HSE06 traps a hole with no defect, about 0.24 eV from its band's edge. So a defect binds one only by as much as its level is deeper than that.", "Some of these results are doubtful; see the notes after them."], "band_gap_eV": {"HSE06": 4.21, "DD-r²SCAN": 5.54, "HISS": 5.39, "r²SCAN": 3.02}, "level_above_valence_band_eV": {"HSE06": 1.01, "DD-r²SCAN": 1.81, "HISS": 1.65, "r²SCAN": 0.4}, "distance_between_the_minima_u½Å": {"HSE06": 2.66, "DD-r²SCAN": 2.84, "HISS": 2.91, "r²SCAN": 1.03}, "longest_move_of_an_atom_Å": {"HSE06": 0.19, "DD-r²SCAN": 0.21, "HISS": 0.22, "r²SCAN": 0.05}, "part_of_each_relaxation_energy_from_ions_beyond_the_cell_eV": 0.3, "states": [{"charge": 0, "net_spin_μB": 1, "structure_in_HSE06": "One Zn lies on a 4-fold site of Ga, with 4 O at 1.89 to 2.02 Å.", "relaxation_is_a_rough_one_from_an_extended_curve_in": "r²SCAN", "relaxation_energy_eV": {"HSE06": 0.88, "DD-r²SCAN": 1.23, "HISS": 1.33, "r²SCAN": 0.46}, "phonon_energy_meV": {"HSE06": 30, "DD-r²SCAN": 31, "HISS": 32, "r²SCAN": 38}, "Huang_Rhys_factor": {"HSE06": 23.0, "DD-r²SCAN": 33.0, "HISS": 36.0, "r²SCAN": 8.1}}, {"charge": -1, "net_spin_μB": 0, "structure_in_HSE06": "One Zn lies on a 4-fold site of Ga, with 4 O at 1.92 to 1.97 Å.", "relaxation_energy_eV": {"HSE06": 1.3, "DD-r²SCAN": 1.44, "HISS": 1.51, "r²SCAN": 0.54}, "phonon_energy_meV": {"HSE06": 36, "DD-r²SCAN": 37, "HISS": 37, "r²SCAN": 44}, "Huang_Rhys_factor": {"HSE06": 31.0, "DD-r²SCAN": 35.0, "HISS": 36.0, "r²SCAN": 9.2}}], "electron_capture": {"reaction": "Zn_Ga(0) + e⁻ → Zn_Ga(-1)", "centre": "neutral", "energy_released_eV": {"HSE06": 3.2, "DD-r²SCAN": 3.73, "HISS": 3.74, "r²SCAN": 2.62}, "Marcus's_barrier_eV": {"HSE06": 1.03, "DD-r²SCAN": 1.07, "HISS": 0.95, "r²SCAN": 2.25}, "emitted_light_eV": {"HSE06": 1.91, "DD-r²SCAN": 2.28, "HISS": 2.24, "r²SCAN": 2.08}, "its_width_at_0_K_eV": {"HSE06": 0.57, "DD-r²SCAN": 0.59, "HISS": 0.6, "r²SCAN": 0.44}, "absorbed_light_that_frees_the_carrier_eV": {"HSE06": 4.08, "DD-r²SCAN": 4.95, "HISS": 5.08}, "doubts_on_the_cross_section": "The coupling along the line is very weak, as it is where symmetry forbids it, so other vibrations, or a band just past the edge, may carry the capture.", "direct_multiphonon_cross_section_at_300_K_cm²": {"HSE06": "under 1e-24", "DD-r²SCAN": "under 1e-24", "HISS": "under 1e-24", "r²SCAN": "under 1e-24"}, "in_HSE06": {"coupling_eV_per_u½Å": 0.0001, "coupling_taken_at": "Zn_Ga(0)", "Sommerfeld_factor_at_300_K": 1.0}}, "hole_capture": {"reaction": "Zn_Ga(-1) + h⁺ → Zn_Ga(0)", "centre": "attractive", "energy_released_eV": {"HSE06": 1.01, "DD-r²SCAN": 1.81, "HISS": 1.65, "r²SCAN": 0.4}, "barrier_rests_on_an_extended_curve_in": "HSE06, DD-r²SCAN, HISS and r²SCAN", "barrier_on_the_curves_eV": {"HSE06": 0.0, "HISS": 0.02, "r²SCAN": 0.0}, "Marcus's_barrier_eV": {"HSE06": 0.0, "DD-r²SCAN": 0.04, "HISS": 0.01, "r²SCAN": 0.01}, "emitted_light_eV": {"HSE06": 0.13, "DD-r²SCAN": 0.59, "HISS": 0.31}, "absorbed_light_that_frees_the_carrier_eV": {"HSE06": 2.3, "DD-r²SCAN": 3.26, "HISS": 3.15, "r²SCAN": 0.94}, "doubts_on_the_cross_section": "A value over 1.1e-14 cm² passes what s-wave scattering allows at 300 K, so it only shows that the capture is very fast.", "direct_multiphonon_cross_section_at_300_K_cm²": {"HSE06": 1.5e-13, "DD-r²SCAN": 1.2e-14, "HISS": 8.6e-14, "r²SCAN": 2.6e-14}, "its_range_among_the_hybrids_in_decades": 1.1, "in_HSE06": {"coupling_eV_per_u½Å": 0.012, "coupling_taken_at": "Zn_Ga(0)", "Sommerfeld_factor_at_300_K": 28.0, "coefficient_at_300_K_cm³_per_s": 8.9e-07, "cross_section_cm²": {"150 K": 3.3e-13, "450 K": 8.8e-14}, "its_activation_energy_near_300_K_eV": -0.03}}, "agreement_between_methods": {"the_level_lies": {"in the gap's lower half": "HSE06, DD-r²SCAN, HISS and r²SCAN"}, "the_lower_barrier_on_the_curves_is": {"the hole's": "HSE06, DD-r²SCAN, HISS and r²SCAN"}, "the_electron's_capture_is": {"inverted": "HSE06, DD-r²SCAN, HISS and r²SCAN"}, "the_hole's_capture_is": {"inverted": "HSE06, DD-r²SCAN and HISS", "not inverted": "r²SCAN"}, "range_of_λ_among_the_hybrids_as_percent_of_its_mean": 26}, "atoms_in_HSE06": {"orbital_that_takes_the_carrier": "By Löwdin's projections at x = 0.5 and one k-point, which can make like atoms differ, it has 70% on O4 (mostly p), and 2% on the half of the atoms that is furthest from the defect.", "bonds_and_near_distances_that_change_most_Å_from_0_to_-1": ["Ga1–O4 2.046 → 1.882", "Ga2–O4 2.045 → 1.882", "O7–Ga2 1.986 → 2.102", "Ga1–O6 1.988 → 2.103", "O4–Zn1 2.016 → 1.919", "Ga3–O5 2.137 → 2.048"], "columns": "atom | place at x = 0, in Å from the defect's middle | move to x = 1, in Å | moments at x = 0 and 1, in μB | Bader charges likewise", "nearest_atoms": ["Zn1 | 0.00 0.00 0.00 | -0.04 0.00 -0.19 | 0.03 0.00 | 1.36 1.34", "O1 | 1.01 1.59 0.10 | 0.00 -0.01 0.03 | 0.02 0.00 | -1.32 -1.33", "O2 | 1.01 -1.59 0.09 | 0.00 0.01 0.03 | 0.02 0.00 | -1.32 -1.33", "O3 | -1.46 0.00 1.22 | 0.01 0.00 -0.03 | 0.00 0.00 | -1.33 -1.33", "O4 | -0.44 0.00 -1.97 | -0.10 0.00 -0.07 | 0.82 0.00 | -0.78 -1.33", "Ga1 | -0.13 -1.60 -3.21 | -0.04 0.09 0.10 | 0.01 0.00 | 2.05 2.04", "Ga2 | -0.13 1.60 -3.21 | -0.03 -0.09 0.10 | 0.01 0.00 | 2.05 2.04", "O5 | -2.03 1.50 -3.78 | -0.03 0.04 -0.05 | 0.01 0.00 | -1.34 -1.35", "O6 | 0.01 -3.05 -4.56 | -0.01 0.01 0.03 | 0.00 0.00 | -1.35 -1.35", "O7 | 0.00 3.05 -4.56 | 0.00 -0.01 0.03 | 0.00 0.00 | -1.35 -1.35", "Ga3 | -1.89 3.06 -5.24 | 0.01 -0.02 0.02 | 0.00 0.00 | 2.05 2.05"]}, "curves_in_HSE06": {"columns": "x | Q in u½Å | the cell's energy in eV above its own minimum, of Zn_Ga(0) | of Zn_Ga(-1). Brackets mark a point that the curve leaves out, as one charge's electrons are changing their state there or before it, and a dash one that wasn't obtained.", "points": ["-1.84 | -4.89 | 2.603 | 6.761", "-1.35 | -3.58 | 1.399 | 4.835", "-0.88 | -2.34 | 0.599 | 3.238", "-0.43 | -1.15 | 0.144 | 1.959", "0.00 | 0.00 | 0.000 | 1.000", "0.25 | 0.66 | 0.047 | 0.578", "0.50 | 1.33 | 0.184 | 0.264", "0.75 | 1.99 | 0.390 | 0.068", "1.00 | 2.66 | (0.580) | 0.000", "1.36 | 3.62 | (0.850) | 0.152", "1.71 | 4.55 | (1.365) | 0.615", "2.06 | 5.46 | – | 1.416", "2.41 | 6.40 | – | 2.618"]}, "host_crystal": {"primitive_cell_Å": ["0.0000 3.0398 0.0000", "-1.3888 0.0000 5.6410", "6.1283 -1.5199 0.0022"], "supercell_matrix": [[-2, -2, -1], [-4, 1, 0], [1, -1, -2]], "nearest_image_Å": 12.6, "means_over_directions_in_r²SCAN": {"optical_permittivity": 3.78, "static_permittivity": 11.0, "mean_longitudinal_optical_phonon_meV": 80}, "masses_of_one_band_and_valley_in_HSE06": {"electron": {"density_of_states": 0.27, "harmonic_mean": 0.27}, "hole": {"density_of_states": 3.7, "harmonic_mean": 3.6}}}, "notes_on_the_results": {"notes_with_values_in_HSE06_unless_they_name_another_method": ["This Zn_Ga(-1) lies 0.03 eV above the lowest that was found at that charge, which lies on site 2 of Ga's 2 kinds (6 O at a mean 2.00 Å in the crystal). The level between the two charges' lowest states, which needs a change of site, is at 0.98 eV from the valence band's edge.", "In HSE06 the carrier changes its orbital on the defect between the minima. The curves keep to one orbital, so barriers beyond that change are less sure."]}, "run_times": ["HSE06 relaxation and search for lower electronic states in our DFT code, 3 runs (170 atoms): 20 to 36 s each on one H200.", "HSE06 in our DFT code: both charges' relaxations, the points of both curves, and the searches for lower electronic states (170 atoms): 202 s on one H100.", "HSE06 relaxation of the perfect supercell, and band edges in the primitive cell, in our DFT code (170 atoms): 19 s on one H200.", "HSE06 electron–phonon couplings with the band edges in our DFT code (170 atoms): 183 s on one H100.", "DD-r²SCAN in our DFT code: both charges' relaxations, the points of both curves, and the searches for lower electronic states (170 atoms): 272 s on one H100.", "DD-r²SCAN relaxation of the perfect supercell, and band edges in the primitive cell, in our DFT code (170 atoms): 17 s on one H200.", "HISS in our DFT code: both charges' relaxations, the points of both curves, and the searches for lower electronic states (170 atoms): 261 s on one H100.", "HISS relaxation of the perfect supercell, and band edges in the primitive cell, in our DFT code (170 atoms): 51 s on one H200.", "r²SCAN in our DFT code: both charges' relaxations, the points of both curves, and the searches for lower electronic states (170 atoms): 940 s on 32 vCPUs (AMD EPYC 9755).", "r²SCAN relaxation of the perfect supercell, and band edges in the primitive cell, in our DFT code (170 atoms): 20 s on 32 vCPUs (AMD EPYC)."]}